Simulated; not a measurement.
{"formula": "ScCu2Si", "space_group": "Cmcm", "property": "electric field gradients and quadrupole couplings", "method": {"name": "r²SCAN", "program": "dft", "known_error": "In our tests on 74 crystals, 83 quadrupole couplings of various elements lay typically 10% from the measured ones, and within 25% four times in five, though small ones can be far off."}, "notes": ["The gradients are for atoms at rest. Vzz is the tensor's principal value of largest size. A coupling is the size of eQVzz/h, for the isotope's tabulated quadrupole moment Q (Stone, IAEA, INDC(NDS)-0833, 2021)."], "caution": "Some of these results are doubtful; see the notes after them.", "values": {"sites": {"Sc": {"Vzz_1e21_V_per_m2": 1.64, "asymmetry": 0.44, "isotope": "45Sc", "quadrupole_coupling_size_MHz": 8.72, "highest_NQR_line_MHz": 1.83}, "Cu": {"Vzz_1e21_V_per_m2": 2.13, "asymmetry": 0.99, "isotope": "63Cu", "quadrupole_coupling_size_MHz": 11.3, "highest_NQR_line_MHz": 6.53}, "Si": {"Vzz_1e21_V_per_m2": 2.64, "asymmetry": 0.41}}}, "structure": {"cell": {"a": 3.861, "b": 9.459, "c": 6.344}, "sites": [["Sc", "4c", 0, 0.0746, 0.25], ["Cu", "8f", 0, 0.3666, 0.0551], ["Si", "4c", 0, 0.7874, 0.25]], "relaxed_in": "r²SCAN", "starting_structure": "a calculated one from the Alexandria database"}, "ground_state": {"method": "r²SCAN", "program": "dft", "energy_above_hull_meV_per_atom": 55, "magnetic_order": "none"}, "notes_on_the_results": {"notes": ["By Löwdin's projections, Cu's d orbitals hold 9.69 electrons, and dxy + dx²−y² − (dxz + dyz)/2 − dz² is +0.02, with z along the axis of Vzz. These counts move charge from anions to cations, so they compare only between sites with like neighbours, and to about 0.03 electron. A positive imbalance makes Vzz more positive, but uneven p orbitals, which aren't counted, often outweigh it.", "At Sc and Si, a coarser mesh of k-points may change the gradient by up to a quarter, or by 0.04 × 10²¹ V/m² where it is small.", "Where the asymmetry is near 1, Vzz's sign and axis say little."]}, "run_times": {"this_property": ["r²SCAN single point with electric field gradients, 2 runs (8 atoms): 16 s (1,600 k-points) and 20 s (3,240 k-points) on 16 vCPUs (AMD EPYC).", "r²SCAN single point (8 atoms, 800 k-points): 26 s on 4 vCPUs (AMD EPYC).", "Together these used 11 vCPU-minutes."]}}